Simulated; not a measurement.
{"formula": "MnCr(PO4)2", "space_group": "P1", "property": "band gap", "method": {"name": "HSE06, without phonons or spin–orbit coupling", "program": "dft", "known_error": "In our tests on 44 magnetic insulators of 3d metals, HSE06 missed the measured gap, mostly an edge of absorption, by 0.7 eV on average, and was usually too wide."}, "notes": ["Whether the gap is direct is judged in the zone of the magnetic cell, which is twice as large as the crystal's primitive cell and folds its bands.", "Excitations within a partly filled d shell can absorb light far below this gap.", "The remaining notes are on the crystal's structure and ground state.", "r²SCAN+U can choose the wrong magnetic order, or give one to a crystal that really has none.", "With a U, an order of the d orbitals can distort a crystal far more than it really does."], "caution": "The crystal's structure or ground state is in some doubt; see the notes after the results.", "values": {"band_gap_eV": 2.77, "gap_type": "direct", "least_direct_gap_eV": 2.77, "sizes_of_the_largest_moments_within_atomic_spheres_μB": {"Mn": 3.28, "Cr": 2.5}}, "structure": {"cell": {"a": 8.191, "b": 8.252, "c": 8.415, "alpha": 61.4, "beta": 62.13, "gamma": 62.13}, "sites": [["Mn", "1a", 0, 0, 0], ["Mn", "1a", 0.207, 0.215, 0.215], ["Mn", "1a", 0.4902, 0.5081, 0.5018], ["Cr", "1a", 0.3485, 0.3594, 0.36], ["Cr", "1a", 0.7061, 0.7172, 0.7204], ["Cr", "1a", 0.8475, 0.8628, 0.8583], ["P", "1a", 0.0973, 0.8116, 0.4099], ["P", "1a", 0.2996, 0.6099, 0.9108], ["P", "1a", 0.4006, 0.1125, 0.8062], ["P", "1a", 0.5992, 0.9058, 0.313], ["P", "1a", 0.8075, 0.3995, 0.1053], ["P", "1a", 0.8895, 0.3194, 0.6088], ["O", "1a", 0.0222, 0.843, 0.2634], ["O", "1a", 0.0928, 0.7722, 0.9291], ["O", "1a", 0.0974, 0.3068, 0.465], ["O", "1a", 0.1679, 0.9723, 0.3666], ["O", "1a", 0.2451, 0.0401, 0.8396], ["O", "1a", 0.261, 0.6071, 0.4236], ["O", "1a", 0.2798, 0.4518, 0.1164], ["O", "1a", 0.328, 0.5458, 0.7591], ["O", "1a", 0.3653, 0.1812, 0.9572], ["O", "1a", 0.4194, 0.2686, 0.6003], ["O", "1a", 0.4385, 0.112, 0.2978], ["O", "1a", 0.4571, 0.6787, 0.8769], ["O", "1a", 0.5257, 0.7519, 0.3451], ["O", "1a", 0.6018, 0.4102, 0.2504], ["O", "1a", 0.6069, 0.9534, 0.7895], ["O", "1a", 0.6632, 0.8633, 0.4732], ["O", "1a", 0.7396, 0.3699, 0.5208], ["O", "1a", 0.7524, 0.9271, 0.1089], ["O", "1a", 0.7914, 0.608, 0.9514], ["O", "1a", 0.837, 0.4683, 0.6933], ["O", "1a", 0.8642, 0.2426, 0.0275], ["O", "1a", 0.8987, 0.1111, 0.7564], ["O", "1a", 0.9474, 0.7917, 0.6155], ["O", "1a", 0.9601, 0.3629, 0.1823]], "relaxed_in": "r²SCAN+U (U = 1.7 eV on Mn and 1 eV on Cr)", "starting_structure": "a calculated one from the Alexandria database"}, "ground_state": {"method": "r²SCAN+U", "program": "dft", "energy_above_hull_meV_per_atom": 79, "band_gap_eV": 1.19, "magnetic_order": "antiferromagnetic"}, "notes_on_the_results": {"notes": ["The remaining notes are on the crystal's structure and ground state.", "The crystal's relaxation began in space group R3 with 36 atoms in the primitive cell, and didn't keep that symmetry.", "Another structure of this formula, one from the Materials Project in space group P2_1/m, lies 53 meV per atom below the crystal."]}, "run_times": {"this_property": ["HSE06 single point with band energies (72 atoms, 8 k-points, bands at 4 k-points, spin-polarised): 4.0 min on 32 vCPUs (Intel Xeon)."]}}